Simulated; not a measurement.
{"formula": "Ta3W2Mo", "space_group": "P4/mmm", "property": "orbital make-up of the electronic states", "method": {"name": "r²SCAN, with Löwdin's projections of the states", "program": "our DFT code", "known_error": "In our tests on 61 crystals, our DFT code and VASP agreed within 0.05 eV on a centre and 1 point on a share nine times in ten, but another choice of orbitals often changes a share by 10 to 60% of itself, and typically moves a centre by 0.1 eV, or by 0.3 for an early metal's d and 0.7 for a metal's p."}, "notes": ["Our DFT code projects the states on free atoms' orbitals, made orthogonal by Löwdin's method, and our own script averages over energy, so counts and shares are approximate.", "A shell's centre is the mean energy of the middle 80% of its filled states, over all its element's atoms, and its marks are the means around their 10% and 90% points. Its count includes its share of the bonds, so a formally empty shell has one too.", "Energies are from the Fermi level, and states are counted down to −17 eV. A shell may have gaps between its marks, so its centre is a mean and needn't be a level. Weight in a distant band can pull a mark far out, and the centre too.", "Densities of states are of both spins, and are converged to about 5%, except beside narrow peaks and in dips. Those at the Fermi level are averaged over about 0.1 eV, so beside a steep edge they take in its tail.", "The rest of the states lies in shells that aren't named, such as most elements' outer s, or in no orbital, as between the atoms. Most metals' empty p shells aren't projected on, so their neighbours' counts and shares take in part of that weight.", "These states are calculated without spin–orbit coupling, which would split Ta 5d and W 5d."], "structure": {"cell": {"a": 3.223, "c": 9.67}, "sites": [["Ta", "1a", 0, 0, 0], ["Ta", "2g", 0, 0, 0.3344], ["W", "2h", 0.5, 0.5, 0.1667], ["Mo", "1d", 0.5, 0.5, 0.5]], "relaxed_in": "r²SCAN", "starting_structure": "a calculated one from the Alexandria database"}, "values": {"filled_shells": {"Ta 5d": {"electrons_per_atom": 4.0, "centre_eV": -2.09, "lower_mark_eV": -4.2, "upper_mark_eV": -0.5}, "W 5d": {"electrons_per_atom": 5.0, "centre_eV": -2.03, "lower_mark_eV": -4.1, "upper_mark_eV": -0.5}, "Mo 4d": {"electrons_per_atom": 5.3, "centre_eV": -1.92, "lower_mark_eV": -3.9, "upper_mark_eV": -0.5}}, "states_at_the_fermi_level_per_eV_per_atom": 0.72, "mean_states_per_eV_per_atom_in_ranges_from_the_fermi_level": {"−1.5 to 0 eV": 1.3, "−0.3 to 0 eV": 0.96, "0 to 0.3 eV": 0.52, "0 to 1.5 eV": 0.39}, "shares_at_the_fermi_level_percent": {"W 5d": 35, "Ta 5d": 33, "Mo 4d": 16, "the rest": 16}, "states_at_the_fermi_level_per_eV_per_atom_of_its_element": {"Ta 5d": 0.47, "W 5d": 0.76, "Mo 4d": 0.7}}, "ground_state": {"method": "r²SCAN", "program": "our DFT code", "energy_above_hull_meV_per_atom": 9, "magnetic_order": "none"}, "notes_on_the_results": {"notes": ["Within 1.5 eV of the Fermi level the density of states, per eV and atom and averaged over about 0.1 eV, is highest (1.74) at −0.70 eV. It stays above half of that from −2.33 to −0.08 eV, which reaches beyond those 1.5 eV. Within 1.5 eV of the Fermi level it is lowest (0.21) at +1.40 eV."]}, "run_times": {"this_property": ["Our DFT code, r²SCAN single point with density of states (6 atoms, 484 k-points, 2,800-point k-mesh for the density of states): 24 s on 4 vCPUs (AMD EPYC)."]}}